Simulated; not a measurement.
{"formula": "Rb3Gd(PO4)2", "space_group": "P-3m1", "property": "electric field gradients and quadrupole couplings", "method": {"name": "r²SCAN", "program": "dft", "known_error": "In our tests on 74 crystals, none a known magnet or with a U, 83 quadrupole couplings lay typically 10% from the measured ones, but small ones can be far off, and in four salts with nearly degenerate d orbitals Fe's Mössbauer splittings were mostly 1.6 to 3 times too large."}, "notes": ["The gradients are for atoms at rest. Vzz is the tensor's principal value of largest size. A coupling is the size of eQVzz/h, for the isotope's tabulated quadrupole moment Q (Stone, IAEA, INDC(NDS)-0833, 2021). A site's number counts its element's sites in the structure's order.", "Spin–orbit coupling is left out, which can move the gradients at and beside Gd. In our tests it moved some heavy elements' by next to nothing, and Bi's in Bi₂Se₃ by over half.", "The gradient at Gd is less sure than the known error says: in our tests on three metals, Gd's was 0.4 to 1.6 times the measured one.", "The gradients are those of the magnetic state, whose order, uneven filling of the orbitals or slight distortion can give a site a gradient or an asymmetry that the structure's symmetry forbids. Where it makes a site's atoms differ, the largest is given. An NQR line leaves out the hyperfine field of that order, which would split it.", "The remaining notes are on the crystal's structure and ground state.", "The gap in r²SCAN is typically 20 to 30% too narrow, by our tests.", "r²SCAN can choose the wrong magnetic order, or give one to a crystal that really has none."], "caution": "The crystal's structure or ground state is in some doubt; see the notes after the results.", "structure": {"cell": {"a": 5.752, "c": 8.078}, "sites": [["Rb", "1a", 0, 0, 0], ["Rb", "2d", "1/3", "2/3", 0.2536], ["Gd", "1b", 0, 0, 0.5], ["P", "2d", "1/3", "2/3", 0.7309], ["O", "2d", "1/3", "2/3", 0.9181], ["O", "6i", 0.1871, 0.8129, 0.6635]], "relaxed_in": "r²SCAN", "starting_structure": "a calculated one, made by putting other elements into a structure from the Materials Project or the Crystallography Open Database and relaxing it with the learned potential PET-OMat"}, "values": {"sites": {"Rb1": {"Vzz_1e21_V_per_m2": 0.31, "asymmetry": 0.0, "Vzz_axis": "along c", "isotope": "87Rb", "quadrupole_coupling_size_MHz": 1.0, "highest_NQR_line_MHz": 0.5}, "Rb2": {"Vzz_1e21_V_per_m2": 0.31, "asymmetry": 0.0, "Vzz_axis": "along c (towards a neighbouring O)", "isotope": "87Rb", "quadrupole_coupling_size_MHz": 0.998, "highest_NQR_line_MHz": 0.499}, "Gd": {"Vzz_1e21_V_per_m2": 4.64, "asymmetry": 0.0, "isotope": "155Gd", "quadrupole_coupling_size_MHz": 143, "highest_NQR_line_MHz": 71.3}, "P": {"Vzz_1e21_V_per_m2": -2.61, "asymmetry": 0.0}, "O1": {"Vzz_1e21_V_per_m2": 7.39, "asymmetry": 0.0, "isotope": "17O", "quadrupole_coupling_size_MHz": 4.57, "highest_NQR_line_MHz": 1.37}, "O2": {"Vzz_1e21_V_per_m2": 8.64, "asymmetry": 0.01, "isotope": "17O", "quadrupole_coupling_size_MHz": 5.35, "highest_NQR_line_MHz": 1.61}}}, "ground_state": {"method": "r²SCAN", "program": "dft", "energy_above_hull_meV_per_atom": 0, "magnetic_order": "ferromagnetic", "kind_of_order_is_decided_in_this_method": false}, "notes_on_the_results": {"notes": ["The remaining notes are on the crystal's structure and ground state.", "The magnetic order is undecided, since the lowest states are too close to rank with confidence."]}, "run_times": {"this_property": ["r²SCAN single point with electric field gradients (14 atoms, 288 k-points, spin-polarised): 17 s on 16 vCPUs (AMD EPYC)."]}}